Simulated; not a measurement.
{"material": "HfO2 with Sc on 3.12% of the cation sites and Ta on 3.12% of the cation sites, stress-free", "series": ["Fluorite oxides with 1 Sc on cation sites and 1 Ta on cation sites, in a cell of 32 formula units, stress-free: the host changes", "HfO2 with 1 X on cation sites and 1 Ta on cation sites, in a cell of 32 formula units, stress-free: the element X changes", "HfO2 with 1 Sc on cation sites and 1 X on cation sites, in a cell of 32 formula units, stress-free: the element X changes", "HfO2 with n Sc on cation sites and n Ta on cation sites, in a cell of 32 formula units, stress-free: the number n changes"], "method": "Plane-wave PAW DFT in our DFT code, with static nuclei, in a neutral periodic cell of 32 formula units, Hf30ScTaO64. Structures were searched with the learned potential PET-MAD, which also proposed the steps, and relaxed on r²SCAN+rVV10's forces at the k-point (¼, ¼, ¼). Values in r²SCAN, PBEsol and LDA are each relaxed again in that functional, on its own lattice, and HSE06's are single points on the r²SCAN+rVV10 structures. Energies, gaps and charges are taken on four k-points that include Γ, after a search for lower electronic states, which also tries spin in the main method, and in the others if the gap is narrow. A gap is between the last filled and the first empty level there, a defect's included. The smooth cutoff is centred at 570 eV, or 510 eV in HSE06. The cell's edges are free and its angles held. The polar phase's long axis is a, its polar and spacer layers alternate along b, and its polar axis is c. Space groups are those of the pure oxides. The starting state was tested for a plateau by relaxing its atoms further, towards 0.001 eV/Å, and then its cell if they moved, and any fall of over 0.5 meV per formula unit was kept. The reversed states and any minimum on a route weren't tested so. The cations are in one fixed quasi-random arrangement. Coordinations are Hoppe's effective ones, with their weighted bond lengths. The dopants' and vacancies' sites aren't searched again in the reversed state, so it can differ in energy. Uniform reversal is a climbing elastic band on which the rows of anions along c are held in step, as is the ions' net shift along a and b. The atoms are otherwise free. A barrier is its top over the starting state. That top wasn't tested for a second unstable direction, so a lower way may lie beside it. The polarisation is half the charge that a reversal moves along c, by Berry phases. Those phases, and the images' and the reversed state's energies, are at (¼, ¼, ¼). The steepest slope is the field along c at which the band's own path would run downhill throughout. Nothing is relaxed in a field, so it only estimates the intrinsic coercive field. Real films switch by nuclei and moving walls, at lower fields. The free path holds no atoms, and its barrier depends on the cell's size. It was searched with PET-MAD, on which its way between the saddles rests. The other methods have only the saddle that is highest in the main one.", "known_errors": ["The checks against measurements give mean differences, for r²SCAN+rVV10 unless another method is named. Our marks were set beforehand. A value's is in brackets, and changes between compositions or stresses have to be within 50% of their size, with 80% going the right way.", "The polarisation by the tetragonal route, against spontaneous ones inferred from Y-doped HfO2 films: 12% off on 3 values (mark 20%). This met our marks.", "That polarisation, against √3 times the remanent one of (111) HfO2 films with Ce, Y or Zr: 2.1 times as large on 5 values (mark 20%); the changes are 46% off; 2 of 2 go the right way. This missed our marks. A remanent value counts only the part of a film that is polar and switches.", "The steepest slope of a uniform reversal's energy against its polarisation, on the route where it's least, against the coercive fields along c of (111) HfO2 films with Ce, Y or Zr: 7.7 times as large on 5 values (mark 50%). This missed our marks. Films switch by nuclei and moving walls.", "Barriers have no measured values. Other dopants weren't checked, nor the effects of vacancies or strain.", "VASP's r²SCAN+rVV10 differs by 4% on 22 barriers (of 74 meV per formula unit on average).", "In undoped crystals, on 24 barriers (of 106 meV per formula unit on average), the differences from the RPA are 5% for r²SCAN+rVV10, 7% for r²SCAN, 5% for PBEsol, 9% for LDA and 12% for HSE06.", "The free path is searched twice, the second time harder, and the lower sound one is kept. ", "Our DFT code warns that the Berry phases' mesh is coarse, but 2×2×4 k-points changed 15 polarisations by 0.3% at most.", "Another quasi-random arrangement of the dopants changed 48 uniform barriers by 11% on average, and 37 meV per formula unit at most."], "starting_state": {"r²SCAN+rVV10": {"a_b_c_A": [5.227, 5.013, 5.039], "volume_per_cation_site_A3": 33.01, "by_element": {"Sc": {"coordination": 6.7, "bond_A": 2.159, "bader_charge_e": 2.14}, "Hf": {"coordination": 6.8, "bond_A": 2.131, "bader_charge_e": 2.73}, "Ta": {"bond_A": 2.045, "bader_charge_e": 3.04}, "O": {"coordination": 3.4, "bond_A": 2.127, "bader_charge_e": -1.36}}, "mean_anion_shifts_from_fluorite_A": {"tetragonal_along_a": 0.351, "polar_along_c": 0.285, "antipolar_along_c": 0.286}}, "gap_eV": {"r²SCAN+rVV10": 4.21, "HSE06": 5.36}}, "uniform_reversal": {"by the tetragonal structure": {"motion": "The threefold oxygens go back through their fluorite sites, and the same layers end polar.", "barrier_meV_per_formula_unit": {"r²SCAN+rVV10": 84.4, "r²SCAN": 90.9, "PBEsol": 78.8, "LDA": 77.7, "HSE06": 78.1}, "HSE06_along_the_band": {"about": "The r²SCAN+rVV10 top is image 7, where the start is 0. HSE06 was run on each inner image whose r²SCAN+rVV10 energy over the start is positive and exceeds 80% of HSE06's at that top, and its highest counts as its top. Its own path wasn't relaxed.", "energy_by_image_meV_per_formula_unit": {"4": 70.3, "5": 76.4, "6": 73.6, "7": 78.1, "8": 72.2, "9": 54.3}}, "polarisation_uC_per_cm2": {"r²SCAN+rVV10": 54.1, "r²SCAN": 52.1, "PBEsol": 54.5, "LDA": 57.0}, "steepest_slope_as_a_field_there_and_back_MV_per_cm": {"r²SCAN+rVV10": [18.6, 19.9], "r²SCAN": [21.7, 19.8], "PBEsol": [17.6, 19.4], "LDA": [18.8, 19.0]}, "reversed_state's_energy_meV_per_formula_unit": {"r²SCAN+rVV10": -0.3, "r²SCAN": -0.3, "PBEsol": -0.2, "LDA": -0.1}, "r²SCAN+rVV10": {"tetragonal_minimum": "yes", "anions'_mean_travel_against_the_cations_A": 0.572, "effective_charge_of_an_anion_over_that_travel_e": -1.95, "images": {"charge_switched_uC_per_cm2": [0.0, 7.3, 14.4, 21.9, 29.4, 36.7, 54.7, 73.3, 80.0, 86.9, 93.9, 100.9, 108.2], "energy_meV_per_formula_unit": [0.0, 10.6, 35.4, 62.3, 78.7, 83.2, 78.4, 84.5, 80.1, 63.6, 36.2, 10.6, -0.3], "largest_force_left_eV_per_A": 0.03}}, "top": {"r²SCAN+rVV10": {"a_b_c_A": [5.198, 5.048, 5.051], "volume_per_cation_site_A3": 33.14, "by_element": {"Sc": {"coordination": 6.2, "bond_A": 2.15, "bader_charge_e": 2.14}, "Hf": {"coordination": 6.4, "bond_A": 2.124, "bader_charge_e": 2.74}, "Ta": {"coordination": 5.1, "bond_A": 1.976, "bader_charge_e": 3.02}, "O": {"coordination": 3.2, "bond_A": 2.119, "bader_charge_e": -1.36}}, "mean_anion_shifts_from_fluorite_A": {"tetragonal_along_a": 0.296, "polar_along_c": -0.094, "antipolar_along_c": -0.059}}, "gap_eV": {"r²SCAN+rVV10": 4.49, "HSE06": 5.65}}}, "with the layers changing roles": {"motion": "The spacer layers turn polar as the polar ones turn into spacers. Halfway is the Pbcn structure, or the tetragonal one where the antipolar shift vanishes.", "barrier_meV_per_formula_unit": {"r²SCAN+rVV10": 85.9, "r²SCAN": 58.7, "PBEsol": 83.7, "HSE06": 45.1}, "HSE06_along_the_band": {"about": "The r²SCAN+rVV10 top is image 4, where the start is 0. HSE06 was run on each inner image whose r²SCAN+rVV10 energy over the start is positive and exceeds 80% of HSE06's at that top, and its highest counts as its top. Its own path wasn't relaxed.", "energy_by_image_meV_per_formula_unit": {"2": 31.1, "3": 45.1, "4": 42.0, "5": 12.5, "6": -10.9, "7": 11.9, "8": 41.2, "9": 44.4, "10": 30.5}}, "polarisation_uC_per_cm2": {"r²SCAN+rVV10": 54.1, "r²SCAN": 52.1, "PBEsol": 54.4, "LDA": 57.0}, "steepest_slope_as_a_field_there_and_back_MV_per_cm": {"r²SCAN+rVV10": [16.3, 16.2], "r²SCAN": [19.1, 19.5], "PBEsol": [15.8, 15.7], "LDA": [20.9, 20.9]}, "reversed_state's_energy_meV_per_formula_unit": {"r²SCAN+rVV10": -0.2, "r²SCAN": -0.2, "PBEsol": -0.1, "LDA": -0.1}, "antipolar_shift_near_halfway_A": {"r²SCAN+rVV10": 0.4, "r²SCAN": 0.41, "PBEsol": 0.4, "LDA": 0.39}, "r²SCAN+rVV10": {"anions'_mean_travel_against_the_cations_A": 0.571, "effective_charge_of_an_anion_over_that_travel_e": -1.95, "images": {"charge_switched_uC_per_cm2": [0.0, 10.3, 21.0, 30.5, 38.6, 48.4, 54.0, 59.7, 69.3, 77.5, 86.8, 97.8, 108.1], "energy_meV_per_formula_unit": [0.0, 16.5, 51.7, 77.5, 86.0, 72.3, 59.3, 71.8, 85.7, 77.2, 51.6, 16.1, -0.2], "largest_force_left_eV_per_A": 0.03}}, "top": {"r²SCAN+rVV10": {"a_b_c_A": [5.502, 4.987, 5.114], "volume_per_cation_site_A3": 35.08, "by_element": {"Sc": {"coordination": 5.9, "bond_A": 2.117, "bader_charge_e": 2.14}, "Hf": {"coordination": 5.8, "bond_A": 2.085, "bader_charge_e": 2.74}, "Ta": {"coordination": 5.7, "bond_A": 1.986, "bader_charge_e": 3.05}, "O": {"coordination": 2.9, "bond_A": 2.083, "bader_charge_e": -1.36}}, "mean_anion_shifts_from_fluorite_A": {"tetragonal_along_a": 0.482, "polar_along_c": 0.093, "antipolar_along_c": 0.315}}, "gap_eV": {"r²SCAN+rVV10": 4.77, "HSE06": 5.92}}}, "across the cation planes": {"motion": "The threefold oxygens go on through a plane of cations, by the Pbcm structure. That moves charge the opposite way to the other two routes.", "barrier_meV_per_formula_unit": {"r²SCAN+rVV10": 166.3, "r²SCAN": 179.9, "PBEsol": 168.4, "LDA": 164.5, "HSE06": 197.9}, "polarisation_uC_per_cm2": {"r²SCAN+rVV10": 68.2, "r²SCAN": 69.5, "PBEsol": 67.9, "LDA": 67.5}, "steepest_slope_as_a_field_there_and_back_MV_per_cm": {"r²SCAN+rVV10": [17.5, 17.5], "r²SCAN": [18.5, 18.5], "PBEsol": [18.0, 18.0], "LDA": [18.3, 18.3]}, "reversed_state's_energy_meV_per_formula_unit": {"r²SCAN+rVV10": -0.1, "r²SCAN": -0.1, "PBEsol": -0.1, "LDA": -0.1}, "r²SCAN+rVV10": {"anions'_mean_travel_against_the_cations_A": 0.688, "effective_charge_of_an_anion_over_that_travel_e": -2.04, "images": {"charge_switched_uC_per_cm2": [0.0, 8.4, 19.8, 34.5, 50.9, 68.3, 85.5, 101.8, 116.6, 128.1, 136.5], "energy_meV_per_formula_unit": [0.0, 11.2, 46.6, 99.1, 146.9, 166.2, 147.2, 99.9, 47.3, 11.3, -0.1], "largest_force_left_eV_per_A": 0.04}}, "top": {"r²SCAN+rVV10": {"a_b_c_A": [5.256, 4.97, 4.929], "volume_per_cation_site_A3": 32.19, "by_element": {"Sc": {"coordination": 5.9, "bond_A": 2.121, "bader_charge_e": 2.12}, "Hf": {"coordination": 6.2, "bond_A": 2.113, "bader_charge_e": 2.72}, "Ta": {"coordination": 5.8, "bond_A": 2.007, "bader_charge_e": 3.02}, "O": {"coordination": 3.0, "bond_A": 2.096, "bader_charge_e": -1.35}}, "mean_anion_shifts_from_fluorite_A": {"tetragonal_along_a": 0.368, "polar_along_c": 0.616, "antipolar_along_c": 0.616}}, "gap_eV": {"r²SCAN+rVV10": 4.39, "HSE06": 5.42}}}}, "easiest_uniform_route": {"r²SCAN+rVV10": "by the tetragonal structure or with the layers changing roles (within 2 meV)", "r²SCAN": "with the layers changing roles", "PBEsol": "by the tetragonal structure", "LDA": "by the tetragonal structure", "HSE06": "with the layers changing roles"}, "lowest_free_path_found": {"search": "PET-MAD relaxed 14 paths, towards 3 reversed states. The one that was kept, by its r²SCAN+rVV10 top, began as the route across the cation planes, taken by single rows of oxygen. It has 4 high summits in PET-MAD, of which r²SCAN+rVV10 refined 1.", "barrier_meV_per_formula_unit": {"r²SCAN+rVV10": 58.7, "r²SCAN": 62.9, "PBEsol": 57.7, "LDA": 57.5}, "PET-MAD": {"deepest_well_on_the_way_under_both_polar_states_meV_per_formula_unit": 12}, "r²SCAN+rVV10": {"barrier_eV_per_cell": 1.88, "barrier_over_the_lowest_uniform_one": 0.7, "rows_of_oxygen_at_the_top": {"under a fifth of the way": 5, "on their way": 3, "over four fifths of the way": 0}}, "top": {"r²SCAN+rVV10": {"a_b_c_A": [5.221, 4.985, 5.036], "volume_per_cation_site_A3": 32.76, "by_element": {"Sc": {"coordination": 6.8, "bond_A": 2.158, "bader_charge_e": 2.14}, "Hf": {"coordination": 6.7, "bond_A": 2.128, "bader_charge_e": 2.73}, "Ta": {"coordination": 6.5, "bond_A": 2.04, "bader_charge_e": 3.04}, "O": {"coordination": 3.4, "bond_A": 2.121, "bader_charge_e": -1.36}}, "mean_anion_shifts_from_fluorite_A": {"tetragonal_along_a": 0.35, "polar_along_c": 0.449, "antipolar_along_c": 0.452}}, "gap_eV": {"r²SCAN+rVV10": 4.31, "HSE06": 5.45}}}, "changes": {"from": "HfO2, stress-free", "the barrier to uniform reversal by the tetragonal structure, in meV per formula unit": {"r²SCAN+rVV10": -1.2, "PBEsol": -1.0, "LDA": -1.2, "HSE06": -2.1, "methods_agree_on_the_sign": "no"}, "the barrier to uniform reversal with the layers changing roles, in meV per formula unit": {"r²SCAN": -6.8, "methods_agree_on_the_sign": "yes"}, "the barrier to uniform reversal across the cation planes, in meV per formula unit": {"r²SCAN+rVV10": -1.4, "r²SCAN": -2.1, "PBEsol": -2.1, "LDA": -1.7, "HSE06": -2.2, "methods_agree_on_the_sign": "too close to tell"}, "the barrier on the lowest free path found, in meV per formula unit": {"r²SCAN+rVV10": -2.2, "PBEsol": -2.3, "LDA": -2.2, "methods_agree_on_the_sign": "yes"}, "the polarisation that reverses by the tetragonal structure, in μC/cm²": {"r²SCAN+rVV10": 0.2, "r²SCAN": -0.1, "PBEsol": 0.1, "LDA": 0.1, "methods_agree_on_the_sign": "too close to tell"}, "the polarisation that reverses across the cation planes, in μC/cm²": {"r²SCAN+rVV10": 0.0, "r²SCAN": 0.2, "PBEsol": 0.2, "LDA": 0.1, "methods_agree_on_the_sign": "too close to tell"}}, "r²SCAN+rVV10_structure_at_the_top_by_the_tetragonal_structure": {"cell_A": [[10.396, 0.0, 0.0], [0.0, 10.097, 0.0], [0.0, 0.0, 10.102]], "fractional_positions": {"Sc": "0.9975 0.9971 0.0233", "Hf": "0.9941 0.9996 0.5233; 0.9968 0.2418 0.2699; 0.0033 0.2432 0.7795; 0.9976 0.4967 0.0260; 0.9920 0.5031 0.5291; 0.0070 0.7530 0.2701; 0.0068 0.7481 0.7808; 0.2548 0.0043 0.2751; 0.2557 0.0032 0.7788; 0.2439 0.2473 0.0282; 0.2418 0.2438 0.5306; 0.2513 0.4969 0.7749; 0.2511 0.7500 0.0230; 0.2410 0.7472 0.5245; 0.4940 0.0061 0.0258; 0.4929 0.0021 0.5253; 0.5093 0.2482 0.2782; 0.5052 0.2484 0.7766; 0.5003 0.5026 0.0215; 0.4998 0.4990 0.5245; 0.5073 0.7508 0.2711; 0.5007 0.7469 0.7709; 0.7558 0.9969 0.2699; 0.7553 0.0020 0.7751; 0.7462 0.2458 0.0242; 0.7478 0.2459 0.5262; 0.7579 0.5019 0.2755; 0.7560 0.5037 0.7774; 0.7461 0.7536 0.0194; 0.7433 0.7494 0.5250", "Ta": "0.2520 0.4981 0.2783", "O": "0.1476 0.1221 0.1525; 0.1002 0.1276 0.4021; 0.1459 0.1128 0.6488; 0.1069 0.1208 0.9004; 0.0951 0.3669 0.1444; 0.1650 0.3760 0.3899; 0.0929 0.3619 0.6386; 0.1529 0.3694 0.8924; 0.1631 0.6154 0.1529; 0.0988 0.6210 0.3987; 0.1479 0.6150 0.6485; 0.1031 0.6206 0.9051; 0.1002 0.8592 0.1301; 0.1558 0.8721 0.3849; 0.0868 0.8560 0.6285; 0.1586 0.8629 0.8782; 0.3984 0.1439 0.1427; 0.3515 0.1373 0.3946; 0.3958 0.1349 0.6453; 0.3539 0.1334 0.8966; 0.3357 0.4006 0.1357; 0.4095 0.3952 0.3755; 0.3435 0.3866 0.6331; 0.4049 0.3839 0.8875; 0.4099 0.6473 0.1268; 0.3415 0.6354 0.3759; 0.3988 0.6384 0.6283; 0.3507 0.6341 0.8814; 0.3446 0.8955 0.1314; 0.4080 0.8866 0.3818; 0.3375 0.8884 0.6322; 0.4074 0.8858 0.8846; 0.6463 0.1214 0.1492; 0.6015 0.1172 0.3988; 0.6466 0.1183 0.6485; 0.6032 0.1201 0.8981; 0.5918 0.3683 0.1364; 0.6586 0.3644 0.3871; 0.5927 0.3633 0.6353; 0.6550 0.3675 0.8874; 0.6569 0.6211 0.1448; 0.5972 0.6178 0.3926; 0.6474 0.6165 0.6454; 0.6023 0.6201 0.8924; 0.5978 0.8720 0.1339; 0.6577 0.8620 0.3816; 0.5888 0.8638 0.6307; 0.6538 0.8654 0.8809; 0.8942 0.1227 0.1464; 0.8496 0.1259 0.3962; 0.8985 0.1324 0.6452; 0.8521 0.1326 0.8932; 0.8446 0.3748 0.1404; 0.9109 0.3792 0.3893; 0.8412 0.3856 0.6366; 0.9052 0.3815 0.8882; 0.9094 0.6154 0.1621; 0.8478 0.6225 0.4101; 0.8972 0.6299 0.6585; 0.8535 0.6248 0.9089; 0.8495 0.8699 0.1419; 0.9063 0.8804 0.3854; 0.8390 0.8886 0.6310; 0.9014 0.8801 0.8853"}}, "run_times": ["tighter r²SCAN+rVV10 relaxations of the phases in our DFT code, 15 runs (96 atoms): 64 to 245 s each on 8 vCPUs (AMD EPYC, Intel Xeon).", "one route's r²SCAN+rVV10 relaxations and elastic bands in our DFT code, with starts and steps from PET-MAD, 3 runs (96 atoms): 829 to 1,163 s each on 8 vCPUs (AMD EPYC, Intel Xeon).", "a search for paths with PET-MAD, and its r²SCAN+rVV10 saddles in our DFT code, 2 runs (96 atoms): 1,063 to 1,618 s each on 16 vCPUs (AMD EPYC).", "r²SCAN+rVV10 single points in our DFT code, with a search for lower electronic states and Bader charges (96 atoms): 1,169 s on 16 vCPUs (AMD EPYC).", "the phases, bands and saddle relaxed again in r²SCAN, in our DFT code, with steps from PET-MAD (96 atoms): 1,944 s on 8 vCPUs (AMD EPYC).", "tighter r²SCAN relaxations of the phases in our DFT code (96 atoms): 960 s on 8 vCPUs (Intel Xeon).", "r²SCAN single points in our DFT code, with a search for lower electronic states (96 atoms): 579 s on 16 vCPUs (AMD EPYC).", "the phases, bands and saddle relaxed again in PBEsol, in our DFT code, with steps from PET-MAD (96 atoms): 1,638 s on 8 vCPUs (AMD EPYC).", "tighter PBEsol relaxations of the phases in our DFT code (96 atoms): 669 s on 8 vCPUs (Intel Xeon).", "PBEsol single points in our DFT code, with a search for lower electronic states (96 atoms): 137 s on 16 vCPUs (AMD EPYC).", "the phases, bands and saddle relaxed again in LDA, in our DFT code, with steps from PET-MAD (96 atoms): 1,456 s on 8 vCPUs (AMD EPYC).", "tighter LDA relaxations of the phases in our DFT code (96 atoms): 252 s on 8 vCPUs (Intel Xeon).", "LDA single points in our DFT code, with a search for lower electronic states (96 atoms): 136 s on 16 vCPUs (AMD EPYC).", "HSE06 single points in our DFT code, with a search for lower electronic states (96 atoms): 76 s on one H200.", "r²SCAN+rVV10 single points in our DFT code, with a search for lower electronic states and Berry phases (96 atoms): 1,633 s on 16 vCPUs (AMD EPYC).", "r²SCAN single points in our DFT code, with a search for lower electronic states and Berry phases (96 atoms): 1,480 s on 16 vCPUs (AMD EPYC).", "PBEsol single points in our DFT code, with a search for lower electronic states and Berry phases (96 atoms): 311 s on 16 vCPUs (AMD EPYC).", "LDA single points in our DFT code, with a search for lower electronic states and Berry phases (96 atoms): 423 s on 16 vCPUs (AMD EPYC).", "r²SCAN+rVV10 single points in our DFT code, with a search for lower electronic states, 2 runs (96 atoms): 184 to 225 s each on 16 vCPUs (AMD EPYC, Intel Xeon).", "HSE06 single points in our DFT code, with a search for lower electronic states, 2 runs (96 atoms): 56 to 85 s each on one H100."]}